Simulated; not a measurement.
{"series": "Ions by the loss of F from WFX, in the gas", "what_changes": "the ligand X", "about": "These values are gathered from the members' own records, and the series may have further members that aren't given here. A pair of members is compared in the methods that have both. The methods disagree on it if two put it in opposite orders, each by more than any stated margin, and it's otherwise too close to tell if one is within that margin. Signs are counted likewise. A percentage is null where the mean size is within the margin. Agreement between methods doesn't show that they're right.", "quantities": [{"quantity": "the threshold at 0 K of dissociative attachment, with the electron on what is lost, in eV", "methods_and_checks": ["A threshold is the least energy that an electron has to bring for the parts at rest, with no barrier or resonance calculated, and a negative one means that the step gives out energy. Single points in PySCF, in a triple-zeta basis with diffuse functions (quadruple zeta for CCSD(T)), on ωB97X-D3(BJ) structures, with a shared spin–orbit shift and, unless the value is vertical, zero-point energy. A member may never have been made. Each ion has the lowest form that any start reached. Other isomers weren't searched for, and may lie lower. Thresholds of attachment aren't checked against measurements."], "members": [{"member": "e⁻ + WHF → WH + F⁻ (X = H)", "ωB97M-V": 2.38, "PBE0-D3(BJ)": 2.27, "r²SCAN-D4": 2.39, "B2GP-PLYP-D3(BJ)": 2.33, "CCSD(T)": 2.25}, {"member": "e⁻ + WF2 → WF + F⁻ (X = F)", "note": "The methods disagree on the spin of WF2: the singlet is lower in r²SCAN-D4, by up to 0.13 eV. The relaxed WF2 is taken as the triplet in every method. The methods disagree on the spin of WF2: the quintet is lower in r²SCAN-D4, by up to 0.09 eV. The relaxed WF2 is taken as the triplet in every method.", "ωB97M-V": 3.27, "PBE0-D3(BJ)": 2.8, "r²SCAN-D4": 2.74, "B2GP-PLYP-D3(BJ)": 3.19, "CCSD(T)": 3.05}, {"member": "e⁻ + WFCl → WCl + F⁻ (X = Cl)", "note": "The methods disagree on the spin of WFCl: the quintet is lower in PBE0-D3(BJ) and r²SCAN-D4, by up to 0.44 eV. The relaxed WFCl is taken as the triplet in every method. The methods disagree on the spin of WFCl: the singlet is lower in r²SCAN-D4, by up to 0.13 eV. The relaxed WFCl is taken as the triplet in every method. Its own record has more doubts.", "ωB97M-V": 2.9, "PBE0-D3(BJ)": 2.42, "r²SCAN-D4": 2.37, "B2GP-PLYP-D3(BJ)": 2.8, "CCSD(T)": 2.68}, {"member": "e⁻ + WF(NH2) → W(NH2) + F⁻ (X = NH2, amido)", "note": "The methods disagree on the spin of WF(NH2): the quintet is lower in PBE0-D3(BJ) and r²SCAN-D4, by up to 0.37 eV. The relaxed WF(NH2) is taken as the triplet in every method. The methods disagree on the spin of WF(NH2): the singlet is lower in r²SCAN-D4, by up to 0.10 eV. The relaxed WF(NH2) is taken as the triplet in every method. Its own record has more doubts.", "ωB97M-V": 2.8, "PBE0-D3(BJ)": 2.74, "r²SCAN-D4": 2.83, "B2GP-PLYP-D3(BJ)": 2.78, "CCSD(T)": 2.64}, {"member": "e⁻ + WF(OH) → W(OH) + F⁻ (X = OH, hydroxo)", "note": "The methods disagree on the spin of WF(OH): the singlet is lower in r²SCAN-D4, by up to 0.12 eV. The relaxed WF(OH) is taken as the triplet in every method. The methods disagree on the spin of W(OH): the sextet is lower in PBE0-D3(BJ) and r²SCAN-D4, by up to 0.45 eV. The relaxed W(OH) is taken as the quartet in every method.", "ωB97M-V": 3.06, "PBE0-D3(BJ)": 3.01, "r²SCAN-D4": 3.06, "B2GP-PLYP-D3(BJ)": 3.07, "CCSD(T)": 2.94}], "agreement": {"margin": 0.05, "all methods": {"on_each_member's_sign": {"agree": 5, "disagree": 0}, "on_each_pair's_order": {"agree": 6, "disagree": 3, "too_close_to_tell": 1}}, "PBE0-D3(BJ) against ωB97M-V": {"on_each_member's_sign": {"agree": 5, "disagree": 0}, "on_each_pair's_order": {"agree": 8, "disagree": 2}, "mean_difference": -0.234, "mean_absolute_difference_as_percent_of_the_mean_size": 8.1, "mean_absolute_difference_in_changes_between_members_as_percent_of_their_mean_size": 62.3}, "r²SCAN-D4 against ωB97M-V": {"on_each_member's_sign": {"agree": 5, "disagree": 0}, "on_each_pair's_order": {"agree": 6, "disagree": 3, "too_close_to_tell": 1}, "mean_difference": -0.204, "mean_absolute_difference_as_percent_of_the_mean_size": 7.6, "mean_absolute_difference_in_changes_between_members_as_percent_of_their_mean_size": 81.4}, "B2GP-PLYP-D3(BJ) against ωB97M-V": {"on_each_member's_sign": {"agree": 5, "disagree": 0}, "on_each_pair's_order": {"agree": 9, "disagree": 0, "too_close_to_tell": 1}, "mean_difference": -0.048, "mean_absolute_difference_as_percent_of_the_mean_size": 1.8, "mean_absolute_difference_in_changes_between_members_as_percent_of_their_mean_size": 13.7}, "CCSD(T) against ωB97M-V": {"on_each_member's_sign": {"agree": 5, "disagree": 0}, "on_each_pair's_order": {"agree": 9, "disagree": 0, "too_close_to_tell": 1}, "mean_difference": -0.17, "mean_absolute_difference_as_percent_of_the_mean_size": 5.9, "mean_absolute_difference_in_changes_between_members_as_percent_of_their_mean_size": 14.2}}}, {"quantity": "the threshold at 0 K of dissociative ionisation, in eV", "methods_and_checks": ["A threshold is the least energy that an electron has to bring for the parts at rest, with no barrier or resonance calculated, and a negative one means that the step gives out energy. Single points in PySCF, in a triple-zeta basis with diffuse functions (quadruple zeta for CCSD(T)), on ωB97X-D3(BJ) structures, with a shared spin–orbit shift and, unless the value is vertical, zero-point energy. A member may never have been made. Each ion has the lowest form that any start reached. Other isomers weren't searched for, and may lie lower. The check that follows covers only the members that are marked as within it. On 16 measured thresholds of dissociative ionisation (of halomethanes, three hydrides and three carbonyls), ωB97M-V is off by a mean of 0.25 eV (2.1%), which passes the limit of 3% that was set beforehand, as do its trends."], "members": [{"member": "e⁻ + WHF → WH⁺ + F + 2 e⁻ (X = H)", "ωB97M-V": 13.63, "PBE0-D3(BJ)": 13.61, "r²SCAN-D4": 13.88, "B2GP-PLYP-D3(BJ)": 13.59, "CCSD(T)": 13.57}, {"member": "e⁻ + WF2 → WF⁺ + F + 2 e⁻ (X = F)", "note": "The methods disagree on the spin of WF2: the singlet is lower in r²SCAN-D4, by up to 0.13 eV. The relaxed WF2 is taken as the triplet in every method. The methods disagree on the spin of WF2: the quintet is lower in r²SCAN-D4, by up to 0.09 eV. The relaxed WF2 is taken as the triplet in every method.", "ωB97M-V": 14.58, "PBE0-D3(BJ)": 14.1, "r²SCAN-D4": 14.12, "B2GP-PLYP-D3(BJ)": 14.47, "CCSD(T)": 14.39}, {"member": "e⁻ + WFCl → WCl⁺ + F + 2 e⁻ (X = Cl)", "note": "The methods disagree on the spin of WFCl: the quintet is lower in PBE0-D3(BJ) and r²SCAN-D4, by up to 0.44 eV. The relaxed WFCl is taken as the triplet in every method. The methods disagree on the spin of WFCl: the singlet is lower in r²SCAN-D4, by up to 0.13 eV. The relaxed WFCl is taken as the triplet in every method.", "ωB97M-V": 14.15, "PBE0-D3(BJ)": 13.62, "r²SCAN-D4": 13.64, "B2GP-PLYP-D3(BJ)": 14.0, "CCSD(T)": 13.93}, {"member": "e⁻ + WF(NH2) → W(NH2)⁺ + F + 2 e⁻ (X = NH2, amido)", "note": "The methods disagree on the spin of WF(NH2): the quintet is lower in PBE0-D3(BJ) and r²SCAN-D4, by up to 0.37 eV. The relaxed WF(NH2) is taken as the triplet in every method. The methods disagree on the spin of WF(NH2): the singlet is lower in r²SCAN-D4, by up to 0.10 eV. The relaxed WF(NH2) is taken as the triplet in every method.", "ωB97M-V": 13.11, "PBE0-D3(BJ)": 12.57, "r²SCAN-D4": 12.6, "B2GP-PLYP-D3(BJ)": 12.96, "CCSD(T)": 12.88}, {"member": "e⁻ + WF(OH) → W(OH)⁺ + F + 2 e⁻ (X = OH, hydroxo)", "note": "The methods disagree on the spin of WF(OH): the singlet is lower in r²SCAN-D4, by up to 0.12 eV. The relaxed WF(OH) is taken as the triplet in every method.", "ωB97M-V": 13.9, "PBE0-D3(BJ)": 13.38, "r²SCAN-D4": 13.38, "B2GP-PLYP-D3(BJ)": 13.77, "CCSD(T)": 13.71}], "agreement": {"margin": 0.05, "all methods": {"on_each_member's_sign": {"agree": 5, "disagree": 0}, "on_each_pair's_order": {"agree": 8, "disagree": 2}}, "PBE0-D3(BJ) against ωB97M-V": {"on_each_member's_sign": {"agree": 5, "disagree": 0}, "on_each_pair's_order": {"agree": 8, "disagree": 1, "too_close_to_tell": 1}, "mean_difference": -0.418, "mean_absolute_difference_as_percent_of_the_mean_size": 3.0, "mean_absolute_difference_in_changes_between_members_as_percent_of_their_mean_size": 31.5}, "r²SCAN-D4 against ωB97M-V": {"on_each_member's_sign": {"agree": 5, "disagree": 0}, "on_each_pair's_order": {"agree": 8, "disagree": 2}, "mean_difference": -0.35, "mean_absolute_difference_as_percent_of_the_mean_size": 3.2, "mean_absolute_difference_in_changes_between_members_as_percent_of_their_mean_size": 46.0}, "B2GP-PLYP-D3(BJ) against ωB97M-V": {"on_each_member's_sign": {"agree": 5, "disagree": 0}, "on_each_pair's_order": {"agree": 10, "disagree": 0}, "mean_difference": -0.116, "mean_absolute_difference_as_percent_of_the_mean_size": 0.8, "mean_absolute_difference_in_changes_between_members_as_percent_of_their_mean_size": 7.5}, "CCSD(T) against ωB97M-V": {"on_each_member's_sign": {"agree": 5, "disagree": 0}, "on_each_pair's_order": {"agree": 10, "disagree": 0}, "mean_difference": -0.178, "mean_absolute_difference_as_percent_of_the_mean_size": 1.3, "mean_absolute_difference_in_changes_between_members_as_percent_of_their_mean_size": 10.7}}}, {"quantity": "the threshold at 0 K of dissociative attachment, with the electron on what remains, in eV", "methods_and_checks": ["A threshold is the least energy that an electron has to bring for the parts at rest, with no barrier or resonance calculated, and a negative one means that the step gives out energy. Single points in PySCF, in a triple-zeta basis with diffuse functions (quadruple zeta for CCSD(T)), on ωB97X-D3(BJ) structures, with a shared spin–orbit shift and, unless the value is vertical, zero-point energy. A member may never have been made. Each ion has the lowest form that any start reached. Other isomers weren't searched for, and may lie lower. Thresholds of attachment aren't checked against measurements."], "members": [{"member": "e⁻ + WHF → WH⁻ + F (X = H)", "note": "In the reference determinant of B2GP-PLYP-D3(BJ), WH⁻ is a mixture of spins (⟨S²⟩ is 6.48, against 6.00 for a pure quintet), which makes B2GP-PLYP-D3(BJ) less sure.", "ωB97M-V": 4.72, "PBE0-D3(BJ)": 4.74, "r²SCAN-D4": 4.93, "B2GP-PLYP-D3(BJ)": 4.85, "CCSD(T)": 4.58}, {"member": "e⁻ + WF2 → WF⁻ + F (X = F)", "note": "The methods disagree on the spin of WF2: the singlet is lower in r²SCAN-D4, by up to 0.13 eV. The relaxed WF2 is taken as the triplet in every method. The methods disagree on the spin of WF2: the quintet is lower in r²SCAN-D4, by up to 0.09 eV. The relaxed WF2 is taken as the triplet in every method.", "ωB97M-V": 5.25, "PBE0-D3(BJ)": 4.98, "r²SCAN-D4": 5.05, "B2GP-PLYP-D3(BJ)": 5.3, "CCSD(T)": 5.05}, {"member": "e⁻ + WFCl → WCl⁻ + F (X = Cl)", "note": "The methods disagree on the spin of WFCl: the quintet is lower in PBE0-D3(BJ) and r²SCAN-D4, by up to 0.44 eV. The relaxed WFCl is taken as the triplet in every method. The methods disagree on the spin of WFCl: the singlet is lower in r²SCAN-D4, by up to 0.13 eV. The relaxed WFCl is taken as the triplet in every method.", "ωB97M-V": 4.55, "PBE0-D3(BJ)": 4.29, "r²SCAN-D4": 4.38, "B2GP-PLYP-D3(BJ)": 4.6, "CCSD(T)": 4.35}, {"member": "e⁻ + WF(NH2) → W(NH2)⁻ + F (X = NH2, amido)", "note": "The methods disagree on the spin of WF(NH2): the quintet is lower in PBE0-D3(BJ) and r²SCAN-D4, by up to 0.37 eV. The relaxed WF(NH2) is taken as the triplet in every method. The methods disagree on the spin of WF(NH2): the singlet is lower in r²SCAN-D4, by up to 0.10 eV. The relaxed WF(NH2) is taken as the triplet in every method.", "ωB97M-V": 5.61, "PBE0-D3(BJ)": 5.36, "r²SCAN-D4": 5.43, "B2GP-PLYP-D3(BJ)": 5.67, "CCSD(T)": 5.39}, {"member": "e⁻ + WF(OH) → W(OH)⁻ + F (X = OH, hydroxo)", "note": "The methods disagree on the spin of WF(OH): the singlet is lower in r²SCAN-D4, by up to 0.12 eV. The relaxed WF(OH) is taken as the triplet in every method.", "ωB97M-V": 5.57, "PBE0-D3(BJ)": 5.3, "r²SCAN-D4": 5.34, "B2GP-PLYP-D3(BJ)": 5.64, "CCSD(T)": 5.37}], "agreement": {"margin": 0.05, "all methods": {"on_each_member's_sign": {"agree": 5, "disagree": 0}, "on_each_pair's_order": {"agree": 9, "disagree": 0, "too_close_to_tell": 1}}, "PBE0-D3(BJ) against ωB97M-V": {"on_each_member's_sign": {"agree": 5, "disagree": 0}, "on_each_pair's_order": {"agree": 9, "disagree": 0, "too_close_to_tell": 1}, "mean_difference": -0.206, "mean_absolute_difference_as_percent_of_the_mean_size": 4.2, "mean_absolute_difference_in_changes_between_members_as_percent_of_their_mean_size": 20.2}, "r²SCAN-D4 against ωB97M-V": {"on_each_member's_sign": {"agree": 5, "disagree": 0}, "on_each_pair's_order": {"agree": 9, "disagree": 0, "too_close_to_tell": 1}, "mean_difference": -0.114, "mean_absolute_difference_as_percent_of_the_mean_size": 3.9, "mean_absolute_difference_in_changes_between_members_as_percent_of_their_mean_size": 30.6}, "B2GP-PLYP-D3(BJ) against ωB97M-V": {"on_each_member's_sign": {"agree": 5, "disagree": 0}, "on_each_pair's_order": {"agree": 9, "disagree": 0, "too_close_to_tell": 1}, "mean_difference": 0.072, "mean_absolute_difference_as_percent_of_the_mean_size": 1.4, "mean_absolute_difference_in_changes_between_members_as_percent_of_their_mean_size": 6.1}, "CCSD(T) against ωB97M-V": {"on_each_member's_sign": {"agree": 5, "disagree": 0}, "on_each_pair's_order": {"agree": 9, "disagree": 0, "too_close_to_tell": 1}, "mean_difference": -0.192, "mean_absolute_difference_as_percent_of_the_mean_size": 3.7, "mean_absolute_difference_in_changes_between_members_as_percent_of_their_mean_size": 5.4}}}]}